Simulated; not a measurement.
{"formula": "Ga4As3P", "space_group": "P-43m", "property": "self-trapping of a carrier as a small polaron", "of": {"carrier": "electron"}, "method": {"name": "r²SCAN supercell at one k-point, searched from several distortions in PBEsol, with the carrier's self-interaction avoided by taking its energy from an orbital of the distorted, neutral cell and its forces from a run with a twentieth of it", "program": "VASP 6.6.1, with our DFT code for the permittivities", "known_error": "In 34 cases in oxides and halides, of which only three were free holes, it agreed with measurement on whether a carrier traps itself."}, "notes": ["A starting distortion around a single atom was calculated for Ga, and for no other element.", "The remaining notes are on the crystal's structure and ground state.", "The gap in r²SCAN is typically 20 to 30% too narrow, by our tests."], "structure": {"cell": {"a": 5.611}, "sites": [["Ga", "4e", 0.2457, 0.2457, 0.2457], ["As", "3c", 0, 0.5, 0.5], ["P", "1a", 0, 0, 0]], "relaxed_in": "r²SCAN", "starting_structure": "an ordered model of a disordered alloy, made by putting other elements into a structure from the Materials Project or the Crystallography Open Database and relaxing it with the learned potential PET-OMat"}, "values": {"trapping_energy_eV": 0.0}, "ground_state": {"method": "r²SCAN", "program": "our DFT code", "energy_above_hull_meV_per_atom": 5, "magnetic_order": "none"}, "notes_on_the_results": {"notes": ["The supercell has 48 atoms, and its images lie 9.7 Å apart. In that cell, at one mean-value k-point, away from Γ, VASP relaxed two starting distortions with PBEsol, in which none bound the electron, and then the likeliest of them with r²SCAN. In r²SCAN, at that k-point, the undistorted cell's lowest empty orbital is 71% on Ga and 24% on As, counting only what lies within spheres about the atoms, which would miss much of it if it is s-like.", "No self-trapped electron was found. From the likeliest starting structure it spread too far to count as localised in both functionals, even when the forces that it exerts on the atoms were artificially increased. So the trapping energy is given as 0. A large polaron, wider than the cell, isn't ruled out."]}, "run_times": {"this_property": ["Our DFT code, r²SCAN single point (8 atoms, 54 k-points): 6 s on 4 vCPUs (AMD EPYC).", "Our DFT code, r²SCAN DFPT Γ-point phonons, permittivity and Born charges with their ground state (8 atoms, 128 k-points, 432-point k-mesh for the density and further k-points of its own for the field's response): 66 s on 16 vCPUs (AMD EPYC)."]}}